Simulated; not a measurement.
{"formula": "MnH2F6", "space_group": "C2/c", "property": "electric field gradients and quadrupole couplings", "method": {"name": "r²SCAN+U+rVV10 (U = 1.7 eV on Mn)", "program": "dft", "known_error": "In our tests on 74 crystals, none a known magnet or with a U, 83 quadrupole couplings lay typically 10% from the measured ones, but small ones can be far off, and in four salts with nearly degenerate d orbitals Fe's Mössbauer splittings were mostly 1.6 to 3 times too large."}, "notes": ["The gradients are for atoms at rest. Vzz is the tensor's principal value of largest size. A coupling is the size of eQVzz/h, for the isotope's tabulated quadrupole moment Q (Stone, IAEA, INDC(NDS)-0833, 2021). A site's number counts its element's sites in the structure's order.", "The gradients are those of the magnetic state, whose order, uneven filling of the orbitals or slight distortion can give a site a gradient or an asymmetry that the structure's symmetry forbids. Where it makes a site's atoms differ, the largest is given. An NQR line leaves out the hyperfine field of that order, which would split it.", "Our tests had no ²H.", "The remaining notes are on the crystal's structure and ground state.", "In our tests on five chlorides and bromides, the gap in r²SCAN with a U was up to 1.5 eV too narrow. We have tested no fluoride, whose gap may be several eV too narrow.", "r²SCAN+U+rVV10 can choose the wrong magnetic order, or give one to a crystal that really has none."], "caution": "Some of these results are doubtful; see the notes after them.", "values": {"sites": {"Mn": {"Vzz_1e21_V_per_m2": 3.16, "asymmetry": 0.53, "Vzz_axis": "towards a neighbouring F", "isotope": "55Mn", "quadrupole_coupling_size_MHz": 25.2, "highest_NQR_line_MHz": 7.21}, "H": {"Vzz_1e21_V_per_m2": 3.65, "asymmetry": 0.01, "isotope": "2H", "quadrupole_coupling_size_MHz": 0.252, "highest_NQR_line_MHz": 0.19}, "F1": {"Vzz_1e21_V_per_m2": -11.6, "asymmetry": 0.8}, "F2": {"Vzz_1e21_V_per_m2": 17.6, "asymmetry": 0.06}, "F3": {"Vzz_1e21_V_per_m2": 22.7, "asymmetry": 0.1}}}, "structure": {"cell": {"a": 9.71, "b": 8.416, "c": 4.724, "beta": 97.43}, "sites": [["Mn", "4e", 0, 0.1018, 0.25], ["H", "8f", 0.1333, 0.48, 0.8166], ["F", "8f", 0.1027, 0.0713, 0.6017], ["F", "8f", 0.1107, 0.2369, 0.1326], ["F", "8f", 0.1358, 0.4339, 0.6337]], "relaxed_in": "r²SCAN+U+rVV10 (U = 1.7 eV on Mn)", "starting_structure": "a calculated one from the Alexandria database"}, "ground_state": {"method": "r²SCAN+U+rVV10", "program": "dft", "energy_above_hull_meV_per_atom": 33, "magnetic_order": "ferromagnetic", "kind_of_order_is_decided_in_this_method": false}, "notes_on_the_results": {"notes": ["By Löwdin's projections, Mn's d orbitals hold 4.80 electrons, and dxy + dx²−y² − (dxz + dyz)/2 − dz² is +0.09, with z along the axis of Vzz. These counts move charge from anions to cations, so they compare only between sites with like neighbours, and to about 0.03 electron. A positive imbalance makes Vzz more positive, but uneven p orbitals, which aren't counted, often outweigh it.", "Where the asymmetry is near 1, Vzz's sign and axis say little.", "The remaining notes are on the crystal's structure and ground state.", "The magnetic order is undecided, since the lowest states are too close to rank with confidence."]}, "run_times": {"this_property": ["r²SCAN+U+rVV10 single point with electric field gradients (18 atoms, 224 k-points, spin-polarised): 22 s on 16 vCPUs (Intel Xeon).", "r²SCAN+U+rVV10 single point (18 atoms, 224 k-points, spin-polarised): 39 s on 16 vCPUs (Intel Xeon).", "Together these used 16 vCPU-minutes."]}}